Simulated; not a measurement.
{"formula": "Na2(HF2)F2", "space_group": "P2/m", "property": "relaxed structure and formation energy", "method": {"name": "r²SCAN", "program": "dft", "known_error": "On oxides and halides in our tests, it missed measured formation enthalpies by 0.07 eV per atom and volumes by 1% on average. Its competing phases and elements may have used any of our builds. Put on one zero, their energies agreed within 0.13 meV per atom in nine of ten, but about one magnetic run in fifty ended in another state."}, "notes": ["The hull is built from a list of measured and predicted phases of these elements, in the same method. Most of those were relaxed by a learned potential and then loosely by DFT, which in a few left the potential's cell as it was.", "A label such as Na1 counts that element's sites, in the structure's order.", "The formation energy is relative to bcc Na, H₂ molecules and F₂ molecules.", "Our list of phases has no other structure of this formula, so none was compared.", "Where the moments lie on non-metals, the gap in r²SCAN can be far narrower than a hybrid functional's.", "r²SCAN can choose the wrong magnetic order, or give one to a crystal that really has none."], "caution": "Some of these results are doubtful; see the notes after them.", "values": {"formation_energy_eV_per_atom": -2.174, "energy_above_hull_meV_per_atom": 41, "cohesive_energy_eV_per_atom": 3.32, "band_gap_eV": 2.25, "gap_is_direct": true, "least_direct_gap_eV": 2.25, "density_g_per_cm3": 2.25, "volume_Å3_per_atom": 12.99, "magnetic_order": "ferromagnetic", "kind_of_order_is_decided_in_this_method": false, "net_moment_μB_per_formula_unit": 1.0, "dimensions_of_bonding": 3, "is_polar": false, "nearest_neighbours_Å": {"H–F": 1.13, "F–F": 1.95, "Na–F": 2.24}, "neighbours": {"Na1": "6 F (2 at 2.24 and 4 at 2.32 Å) [NaF₆ octahedron, angles 80 to 100°]", "Na2": "6 F (4 at 2.27 and 2 at 2.35 Å) [NaF₆ octahedron, angles 79 to 101°]", "H": "2 F at 1.13 Å (180° apart)", "F1": "1 H at 1.13 Å and 3 Na (1 at 2.24 and 2 at 2.27 Å)", "F2": "1 F at 1.95 Å and 3 Na (2 at 2.32 and 1 at 2.35 Å)"}, "shortest_distances_of_other_pairs_Å": {"Na–Na": 3.51}, "lowest_mixture_of_other_formulas": [{"formula": "NaHF2", "space_group": "R-3m", "share_of_atoms": 0.571, "formation_energy_eV_per_atom": -2.387, "structure_is_from": "the Materials Project"}, {"formula": "NaF", "space_group": "Fm-3m", "share_of_atoms": 0.286, "formation_energy_eV_per_atom": -2.951, "structure_is_from": "the Materials Project"}, {"formula": "F2", "space_group": "C2/c", "share_of_atoms": 0.143, "formation_energy_eV_per_atom": -0.048, "structure_is_from": "the Materials Project"}], "energy_above_that_mixture_meV_per_atom": 41}, "structure": {"cell": {"a": 4.642, "b": 3.512, "c": 5.969, "beta": 110.8}, "sites": [["Na", "1a", 0, 0, 0], ["Na", "1h", 0.5, 0.5, 0.5], ["H", "1c", 0, 0, 0.5], ["F", "2m", 0.1678, 0, 0.4018], ["F", "2n", 0.35, 0.5, 0.0805]], "relaxed_in": "r²SCAN", "before_relaxation": {"source": "a calculated one from the Materials Project", "space_group": "P2/m", "cell": {"a": 4.661, "b": 3.496, "c": 5.862, "beta": 110.74}, "sites": [["Na", "1a", 0, 0, 0], ["Na", "1h", 0.5, 0.5, 0.5], ["H", "1c", 0, 0, 0.5], ["F", "2m", 0.1734, 0, 0.4056], ["F", "2n", 0.3438, 0.5, 0.0752]]}}, "notes_on_the_results": {"notes": ["DFT reaches this structure both by itself and after a learned potential has taken the relaxation's first steps. No distortion of lower symmetry was looked for, except any that an order of spins or orbitals brings, so the crystal may be unstable against one.", "Another state ties with parallel spins, which are shown by convention.", "The lowest orders that were compared lie within 1 meV per magnetic atom of each other, so in this method the crystal would order only below about 10 K, if at all, unless other pairs of spins couple more strongly.", "Through its 6 F, each Na shares edges with 6 Na.", "The magnetic order is undecided, since the lowest states are too close to rank with confidence.", "The gap depends on the order: in r²SCAN and on the same k-points, another state, with opposed spins and no net moment, has a gap that is 0.10 eV wider.", "The band gap is direct, at the zone-boundary point k = (0.5, 0, −0.5). Both edges of the gap belong to the minority spin. Here k is in the reciprocal axes of the conventional cell."]}, "run_times": {"relaxation_and_ground_state": ["r²SCAN single point, 25 runs: from 5 s (7 atoms, 100 k-points, light settings) to 18 s (28 atoms, 24 k-points, spin-polarised, light settings) on 4 vCPUs (Intel Xeon), summing to 4.0 min.", "r²SCAN single point, 2 runs (spin-polarised): 8 s (28 atoms, 30 k-points, light settings) and 14 s (14 atoms, 216 k-points) on 16 vCPUs (Intel Xeon).", "r²SCAN relaxation, 2 runs (7 atoms, 200 k-points, spin-polarised): 11 s (2 steps) and 15 s (10 steps) on 16 vCPUs (Intel Xeon).", "r²SCAN relaxation (7 atoms, 72 k-points, spin-polarised, 4 steps): 10 s on 4 vCPUs (Intel Xeon).", "r²SCAN single point (7 atoms, 100 k-points, spin-polarised, light settings): 34 s on 4 vCPUs (Intel Xeon).", "r²SCAN single point with band energies, 2 runs (7 atoms, 432 k-points, spin-polarised): 11 s (bands at 199 k-points) and 11 s (bands at 42 k-points) on 16 vCPUs (Intel Xeon).", "Together these used 37 vCPU-minutes."]}}